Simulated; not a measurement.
{"formula": "Sc4ZrSb5", "space_group": "Immm", "property": "optical response and colour of a metal", "method": {"name": "r²SCAN+rVV10", "program": "dft", "known_error": "In our tests on 21 metals, its reflectance near 633 nm missed the measured one by 4 percentage points in the median, but by 19 to 28 in copper, TiN and AuAl₂, and in an earlier test by 38 in VN."}, "notes": ["The spectrum is that of independent particles, without local fields or spin–orbit coupling. The free electrons' damping isn't calculated, but taken as 0.1 eV. The transitions between bands are smeared by 0.1 eV, and their lifetimes, which would smooth peaks and dips, are left out.", "A reflectance is a flat surface's at normal incidence, and the colour is that of its mirror reflection in daylight. They and ε are means over polarisations. The film is free-standing and has that mean ε, and the sunlight is AM1.5G. The sphere is far smaller than the wavelength, and a value for a range is a mean over photon energy.", "The lowest plasmon is taken as the first energy at which ε₁ rises through zero with an ε₂ under 2, or under 5 if that zero is sharp. The strongest peak of energy loss can lie far higher. Over 8 eV ε₁ often grazes zero, so the plasmon can be many eV wide, and another zero could have counted. Its energy hasn't been tested against measurement."], "values": {"unscreened_plasma_energy_of_free_electrons_eV": 3.01, "least_unscreened_plasma_energy_over_polarisations_eV": 2.38, "polarisation_of_plasmon_and_onset": "along b", "lowest_plasmon_eV": 15.91, "interband_onset_eV": null, "reflectance_percent": {"450 nm": 45, "550 nm": 44, "633 nm": 44, "650 nm": 44}, "permittivity_at_633_nm": {"ε1": 9.5, "ε2": 15}, "interband_ε2": {"0.5 eV": 29, "0.75 eV": 14, "1 eV": 12, "1.25 eV": 12, "1.5 eV": 12, "2 eV": 15, "3 eV": 15, "5 eV": 7.9}, "colour_CIELAB": {"L*": 72, "a*": 0, "b*": 0, "C*": 0}, "sunlight_absorbed_by_an_opaque_piece_percent": 55, "daylight_through_a_10_nm_film_percent": 28, "width_of_hyperbolic_range_eV": 0.0, "absorption_of_a_small_sphere_in_water_um2_per_um3": {"400 to 700 nm": 12, "700 to 1350 nm": 5.9}, "mean_interband_ε2_from_800_to_2500_nm": 14}, "structure": {"cell": {"a": 4.13, "b": 5.841, "c": 20.702}, "sites": [["Sc", "4i", 0, 0, 0.2001], ["Sc", "4i", 0, 0, 0.3996], ["Zr", "2a", 0, 0, 0], ["Sb", "2d", 0.5, 0, 0.5], ["Sb", "4j", 0.5, 0, 0.1004], ["Sb", "4j", 0.5, 0, 0.3002]], "relaxed_in": "r²SCAN+rVV10", "starting_structure": "a calculated one from the Alexandria database"}, "ground_state": {"method": "r²SCAN+rVV10", "program": "dft", "energy_above_hull_meV_per_atom": 12, "magnetic_order": "none"}, "notes_on_the_results": {"notes": ["The free electrons' plasma energy is 3.01 eV (3.2 along a, 3.4 along b and 2.4 along c). The plasmon is given for light polarised along b, where the crystal conducts best. That polarisation's ε₁ first rises through zero at 0.73 eV, but with an ε₂ of 15 that is too damped to count as a plasmon. The lowest zero that is sharp, or has little loss, is the plasmon at 15.91 eV.", "Up to 8 eV, the mean ε₂ of the transitions between bands has local peaks of 16 at 2.2 eV, 8.1 at 6.2 eV and 5.9 at 7.5 eV. For light polarised along b, the ε₂ of the transitions between bands is already over 1 at 0.3 eV, the lowest energy that is looked at, so no onset is given. A clear window, in which it stays under 1 just above the plasmon, is looked for only where the plasmon lies under 5 eV.", "The absorption of a small sphere of it in water has no strong, clear peak between 0.5 and 5 eV, but rises to 64 μm² per μm³ by 5 eV. The sphere's plasmon needs ε₁ near −3.5 and a small ε₂.", "From 0.73 eV to 0.87 eV, ε₁ is negative for one polarisation and positive for another, and that is the widest of several such stretches. But to count as hyperbolic it has to be larger in size than ε₂ in both, and no such range is 0.05 eV wide. Within that stretch it comes nearest at 0.80 eV, where ε is −3.2 + 13i along a, 3.1 + 15i along b and −2.1 + 16i along c."]}, "run_times": {"this_property": ["r²SCAN+rVV10 single point with independent-particle optics (10 atoms, 288 k-points, 144-point k-mesh for the optics, 162 bands, k·p interpolation between the k-points): 41 s on 16 vCPUs (AMD EPYC)."]}}